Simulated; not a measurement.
{"formula": "Ac2Au3Al4Sn", "space_group": "P-4m2", "property": "Mössbauer parameters", "of": {"nucleus": "119Sn"}, "method": {"name": "r²SCAN", "program": "dft", "known_error": "In our tests its isomer shifts missed 27 measured ones by 0.12 mm/s on average, and its splittings were typically a quarter off, and too large for tin(II)."}, "notes": ["The parameters are for atoms at rest. Velocities are for the γ ray of 23.87 keV. The splitting has the sign of eQVzz, for the excited level's tabulated quadrupole moment Q of −132 mb (Stone, IAEA, INDC(NDS)-0833, 2021).", "The isomer shift is against CaSnO₃ or SnO₂, from the density at the nucleus by a straight line that is fitted to the measured shifts of 27 sites. How well it ranks similar crystals hasn't been tested.", "Spin–orbit coupling is left out, which can move the gradients at and beside Au and Sn. In our tests it moved some heavy elements' by next to nothing, and Bi's in Bi₂Se₃ by over half."], "values": {"sites": {"Sn": {"isomer_shift_mm_per_s": 1.96, "quadrupole_splitting_mm_per_s": 1.58, "Vzz_1e21_V_per_m2": -19.1, "asymmetry": 0, "Vzz_axis": "along c"}}}, "structure": {"cell": {"a": 4.552, "c": 10.817}, "sites": [["Ac", "2g", 0, 0.5, 0.2559], ["Au", "1a", 0, 0, 0], ["Au", "2g", 0, 0.5, 0.6226], ["Al", "1c", 0.5, 0.5, 0.5], ["Al", "1d", 0, 0, 0.5], ["Al", "2g", 0, 0.5, 0.8577], ["Sn", "1b", 0.5, 0.5, 0]], "relaxed_in": "r²SCAN", "starting_structure": "a calculated one from the Alexandria database"}, "ground_state": {"method": "r²SCAN", "program": "dft", "energy_above_hull_meV_per_atom": 3, "magnetic_order": "none"}, "notes_on_the_results": {"notes": ["By Löwdin's projections, Sn's valence shell holds 1.22 s and 2.77 p electrons, of which the p orbital along the axis of Vzz holds 1.00 electrons, and the two across it 0.88 each on average. These counts move charge from anions to cations, so they compare only between sites with like neighbours, and to about 0.03 electron. In our tests an imbalance of under 0.2 electron followed the gradient poorly. In a few test crystals an s electron was worth about +3.6 mm/s of shift, and a p electron −0.4."]}, "run_times": {"this_property": ["r²SCAN single point with electric field gradients (10 atoms, 1,690 k-points): 27 s on 16 vCPUs (Intel Xeon).", "r²SCAN single point with electric field gradients (10 atoms, 784 k-points): 94 s on 4 vCPUs (Intel Xeon).", "r²SCAN single point (10 atoms, 384 k-points): 72 s on 4 vCPUs (Intel Xeon).", "Together these used 18 vCPU-minutes."]}}